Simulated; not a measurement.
{"formula": "ZnNiScO4", "space_group": "C2/c", "property": "magnetic ordering temperature, exchange couplings and magnons", "method": {"name": "r²SCAN+U (U = 2.4 eV on Ni) fit to collinear orders' energies, with a classical Monte Carlo", "program": "The DFT code and UppASD 6.0.2", "known_error": "On oxides and fluorides with a U it was mostly too low, and came within a quarter of the measured ordering temperature for 7 of 9 in our first test but only 1 of 11 in a second, where it gave 0.1 to 2 times the measured one, and it was far too high for a ferromagnetic iodide."}, "notes": ["These values belong to the calculated collinear order, which may well not be the real one, and another order would have others.", "The couplings are from the energies of collinear orders, with the relaxed crystal held. 18 runs were made, in cells of up to 56 atoms. The k-meshes have 36 to 72 points.", "The magnons are from linear spin-wave theory without anisotropy.", "The Curie–Weiss temperature is much rougher than an ordering temperature, and can have the wrong sign where couplings compete.", "A coupling's neighbours are the number of such pairs that an atom of its first site has, on average.", "With the same couplings, quantum spins S would have mean-field and Curie–Weiss temperatures (S + 1)/S times as large as these classical ones.", "With a U the couplings and magnons may still be too strong. Classical spins order too low, which can hide that in the temperature.", "The remaining notes are on the crystal's structure and ground state.", "In our tests on oxides, the gap in r²SCAN with a U missed measured ones by 0.5 eV on average, and was about as often too wide as too narrow.", "r²SCAN+U can choose the wrong magnetic order, or give one to a crystal that really has none.", "With a U, an order of the d orbitals can distort a crystal far more than it really does."], "caution": "The crystal's structure or ground state is in some doubt; see the notes after the results.", "structure": {"cell": {"a": 8.385, "b": 8.226, "c": 6.03, "beta": 133.01}, "sites": [["Zn", "4e", 0, 0.3657, 0.25], ["Ni", "4a", 0, 0, 0], ["Sc", "4c", 0.25, 0.25, 0], ["O", "8f", 0.0088, 0.2316, 0.5258], ["O", "8f", 0.2268, 0.0018, 0.4919]], "relaxed_in": "r²SCAN+U (U = 2.4 eV on Ni)", "starting_structure": "a calculated one from the Alexandria database"}, "values": {"neel_temperature_K": 37, "mean_field_temperature_K": 46, "curie_weiss_temperature_K": 42, "model_keeps_the_order": true, "magnon_bandwidth_meV": 44, "fastest_magnon_speed_km_per_s": 3.1, "slowest_magnon_speed_km_per_s": 2.1, "mean_spins_with_what_they_induce_μB": {"Ni": 1.0}, "chief_couplings": [{"pair": "Ni–Ni", "distance_Å": 3.02, "neighbours": 2, "spins": "opposed", "J_meV": -0.09}, {"pair": "Ni–Ni", "distance_Å": 5.13, "neighbours": 4, "spins": "opposed", "J_meV": 0.05}, {"pair": "Ni–Ni", "distance_Å": 5.87, "neighbours": 2, "spins": "parallel", "J_meV": 0.19}, {"pair": "Ni–Ni", "distance_Å": 5.87, "neighbours": 2, "spins": "parallel", "J_meV": 0.14}, {"pair": "Ni–Ni", "distance_Å": 6.03, "neighbours": 2, "spins": "parallel", "J_meV": 1.74}, {"pair": "Ni–Ni", "distance_Å": 6.03, "neighbours": 2, "spins": "parallel", "J_meV": 1.27}, {"pair": "Ni–Ni", "distance_Å": 6.03, "neighbours": 2, "spins": "parallel", "J_meV": 1.19}, {"pair": "Ni–Ni", "distance_Å": 6.14, "neighbours": 2, "spins": "parallel", "J_meV": 1.15}, {"pair": "Ni–Ni", "distance_Å": 6.7, "neighbours": 2, "spins": "opposed", "J_meV": -0.09}, {"pair": "Ni–Ni", "distance_Å": 6.98, "neighbours": 2, "spins": "opposed", "J_meV": -0.14}]}, "ground_state": {"method": "r²SCAN+U", "program": "dft", "energy_above_hull_meV_per_atom": 55, "magnetic_order": "antiferromagnetic", "kind_of_order_is_decided_in_this_method": false}, "notes_on_the_results": {"notes": ["They are fitted to E = −Σ J e·e over pairs of unit vectors, so a positive J favours parallel spins. There are 10 couplings, out to 7.0 Å, which take in those of longer bonds. The fit misses the energies by 0.06 meV per spin, where those energies span 11 meV per spin.", "All of one atom's couplings add up to: Ni +11.8 meV. In such a sum each counts as positive where it favours this order. In the model, parallel spins lie 0.44 meV per spin above this order, with the structure held.", "In the model this order is stable against every small turn, so no spiral, canting or other order lies lower.", "The remaining notes are on the crystal's structure and ground state.", "The crystal's relaxation began in space group Imma with 14 atoms in the primitive cell, and didn't keep that symmetry.", "The magnetic order is undecided, since the lowest states are too close to rank with confidence.", "The gap depends on the order: in r²SCAN+U and on the same k-points, another state, with a net moment of 1.0 μB per formula unit, has a gap that is 0.20 eV narrower."]}, "run_times": {"this_property": ["r²SCAN+U single point, 18 runs (spin-polarised): from 37 s (28 atoms, 72 k-points) to 2.2 min (56 atoms, 36 k-points) on 16 vCPUs (AMD EPYC), summing to 28 min.", "UppASD, classical Heisenberg Monte Carlo temperature scan with the model's ground state and spin waves (4 spins and 44 couplings per cell, supercells of some thousands of spins): 18 s on 16 vCPUs (Intel Xeon).", "Together these used 7.5 vCPU-hours."]}}